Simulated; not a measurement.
{"formula": "CaH2", "space_group": "Pnma", "property": "relaxed structure and ground state", "method": {"name": "AM05", "program": "VASP 6.6.1", "in_general": "The crystal is relaxed with density functional theory in VASP, a plane-wave PAW code, using AM05, a GGA functional, with spin. DFT starts from a learned potential's guess (PET-MAD or PET-OMat) where that lies near the starting structure, and from the starting structure too where the guess goes far. A few collinear magnetic orders are tried wherever a moment survives, and the relaxation keeps the starting symmetry unless such an order lowers it. All this is at 0 K, for perfectly ordered crystals, without zero-point energy, spin–orbit coupling, a Hubbard U or long-range dispersion forces. VASP gives the energies, forces and stresses, and our own optimiser moves the atoms and the cell, with the stress corrected for the finite cutoff.", "caveats": ["H₂ and N₂ may have been run in smaller boxes in this functional, which moves their energies by about 4 and 3 meV per atom."]}, "values": {"volume_Å3_per_atom": 11.54, "density_g_per_cm3": 2.02, "formation_energy_eV_per_atom": -0.544, "band_gap_eV": 2.81, "least_direct_gap_eV": 3.54, "magnetic_order": "none"}, "structure": {"cell": {"a": 5.83, "b": 3.543, "c": 6.701}, "sites": [["Ca", "4c", 0.2391, 0.25, 0.1104], ["H", "4c", 0.3546, 0.25, 0.4279], ["H", "4c", 0.4743, 0.25, 0.8198]], "relaxed_in": "AM05", "starting_structure": "a measured one from the Crystallography Open Database", "before_relaxation": {"space_group": "Pnma", "cell": {"a": 5.97, "b": 3.602, "c": 6.834}, "sites": [["Ca", "4c", 0.2396, 0.25, 0.1099], ["H", "4c", 0.362, 0.25, 0.428], ["H", "4c", 0.471, 0.25, 0.828]]}}, "measured": ["Measured at 150 K: a = 5.970 Å, b = 3.602 Å and c = 6.834 Å (Lang et al., Journal of the American Chemical Society, 2010; COD 4103660). The relaxed volume is 5.8% smaller. In the measured cell, the relaxed fractional coordinates put every atom within 0.06 Å of its measured place."], "notes_on_the_results": {"notes": ["Relaxed CaH₂: space group Pnma, 12 atoms in the primitive cell, 11.54 Å³ per atom, 2.02 g/cm³", "Neighbours: Ca has 9 H at 2.22 to 2.58 Å. H1 has 4 Ca (2 at 2.22, 1 at 2.23 and 1 at 2.26 Å). H2 has 5 Ca (1 at 2.38, 2 at 2.48 and 2 at 2.58 Å). The shortest Ca–Ca distance is 3.46 Å.", "Formation energy: −0.544 eV per atom, from fcc Ca (space group Fm-3m) and H₂ molecules.", "Magnetism: no moments survive from a start with parallel spins.", "Band gap (AM05): 2.81 eV, indirect, from a point near k = (0.33, 0, 0) to a point near k = (0.43, 0.38, 0). The least direct gap is 3.54 eV, at a point near k = (0.17, 0, 0.31). Here k is in the reciprocal axes of the conventional cell."]}, "run_times": {"this_calculation": ["VASP, AM05 single point, 2 runs (12 atoms): 29 s (45 k-points, spin-polarised, light settings) and 36 s (144 k-points) on 16 vCPUs (AMD EPYC).", "The learned potential PET-OMat, finite-difference Hessian to precondition DFT's relaxation (12 atoms): 12 s on 4 vCPUs (AMD EPYC).", "VASP, AM05 relaxation (12 atoms, 45 k-points, 3 steps): 46 s on 16 vCPUs (AMD EPYC).", "VASP, AM05 single point with band energies (12 atoms, 60 k-points, bands at 139 k-points): 46 s on 16 vCPUs (AMD EPYC).", "Together these used 43 vCPU-minutes."]}}